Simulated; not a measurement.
{"material": "amorphous Si₅₅Mg₄₅ oxide", "nominal_atomic_percent": {"Mg": 17.65, "O": 60.78, "Si": 21.57}, "how_its_cells_were_made": "The learned potential PET-MAD-S 1.6 cooled 6 melts of about 102 atoms (starting temperature 3500 to 4200 K) at 78 to 93 K/ps, with its pressure corrected to DFT's, to 45% of their starting temperature, and then to 300 K in a few ps. VASP, in r²SCAN+rVV10 without spin, then relaxed each glass's atoms and volume at 0 K. Springs kept the hot anions from pairing. So fast a quench leaves more disorder than a real glass has, and the composition may really crystallise or unmix.", "cell": "Number 5 of 6. One cell's values scatter about the glass's.", "atoms_in_the_cell": {"Mg": 18, "O": 62, "Si": 22}, "structure": {"method": "A learned potential's quench, last relaxed in r²SCAN+rVV10 by our DFT code.", "cubic_cell_side_angstrom": 11.019, "positions_angstrom": {"Mg": [[8.29, 5.86, 0.51], [8.97, 3.55, 8.93], [0.71, 5.84, 8.51], [7.07, 6.14, 3.75], [4.68, 1.45, 1.86], [3.45, 1.74, 10.23], [2.95, 6.76, 2.61], [8.54, 0.33, 8.01], [3.85, 3.93, 7.79], [5.43, 0.94, 4.82], [4.95, 9.12, 3.19], [6.21, 4.27, 6.18], [1.22, 3.13, 2.65], [2.43, 0.16, 3.5], [4.34, 9.95, 0.51], [7.52, 8.46, 9.51], [10.02, 1.4, 4.09], [0.59, 5.81, 1.26]], "O": [[1.64, 2.34, 9.88], [6.74, 6.16, 1.72], [1.89, 4.36, 1.29], [10.64, 7.63, 8.43], [1.66, 3.17, 4.64], [8.82, 0.86, 6.25], [7.69, 4.77, 9.89], [8.22, 2.37, 4.42], [0.2, 6.26, 10.41], [2.65, 11.0, 10.93], [9.78, 5.03, 1.53], [1.79, 7.52, 1.33], [10.36, 2.67, 2.65], [6.29, 9.66, 10.3], [0.07, 8.86, 10.82], [8.84, 7.47, 10.53], [4.14, 2.98, 0.66], [6.42, 8.74, 7.0], [10.13, 9.47, 4.16], [4.04, 3.91, 5.8], [1.87, 1.43, 1.99], [2.26, 4.65, 8.62], [3.75, 7.79, 4.03], [3.59, 1.48, 4.56], [8.13, 3.53, 7.01], [10.8, 4.1, 8.66], [6.54, 4.3, 4.17], [0.53, 5.01, 6.05], [4.37, 2.15, 8.54], [3.6, 3.67, 3.1], [6.04, 1.81, 3.19], [10.89, 0.6, 0.26], [10.28, 2.81, 5.58], [8.81, 7.8, 6.52], [7.84, 3.36, 2.04], [4.86, 10.84, 7.36], [9.55, 1.57, 9.04], [4.88, 8.09, 1.39], [5.58, 4.79, 8.1], [10.44, 7.9, 2.15], [9.47, 2.82, 0.15], [5.44, 10.01, 4.91], [1.12, 10.06, 1.88], [1.42, 2.69, 7.21], [7.21, 6.82, 8.33], [3.79, 8.65, 6.53], [4.17, 5.62, 1.45], [6.68, 6.31, 5.74], [6.01, 1.96, 6.42], [1.48, 5.75, 3.51], [1.86, 9.42, 4.78], [10.91, 9.54, 6.62], [10.47, 6.93, 4.62], [4.1, 10.64, 2.41], [0.58, 0.48, 4.64], [8.89, 9.52, 8.46], [8.17, 0.48, 10.98], [5.68, 6.42, 10.35], [1.84, 7.06, 5.83], [6.73, 0.87, 8.82], [5.36, 0.78, 0.13], [8.16, 7.7, 3.56]], "Si": [[7.08, 3.0, 3.42], [3.46, 4.12, 1.51], [6.65, 0.21, 10.38], [9.7, 7.98, 3.62], [6.49, 5.56, 9.17], [5.14, 9.55, 6.43], [8.71, 2.44, 6.02], [2.85, 8.2, 5.3], [1.39, 0.37, 0.85], [7.26, 7.36, 6.77], [0.83, 6.15, 4.91], [0.71, 3.39, 5.96], [3.35, 3.08, 4.62], [0.64, 8.62, 1.31], [10.38, 7.58, 10.11], [9.59, 1.29, 10.62], [0.32, 10.0, 5.11], [9.41, 3.47, 1.64], [1.23, 3.35, 8.75], [5.47, 1.29, 7.77], [9.82, 8.67, 7.44], [5.42, 6.62, 0.95]]}}, "density": {"method": "The volume that VASP's r²SCAN+rVV10 gave after the learned potential's quench.", "known_error": "It was 4% from the measured density (root mean square) in 45 oxide glasses and dense films.", "g_per_cm3": 2.54}, "thermal_conductivity": {"method": "Calculated by the harmonic theory of Allen and Feldman, in r²SCAN+rVV10 without spin, by our plane-wave PAW DFT code. That relaxed the cell's atoms again at its volume, to 0.003 eV/Å, and found its force constants by perturbation theory, at 500 eV and Γ. They were interpolated to 4×4×4 wavevectors, with the long-ranged forces of the Born charges. A mode's diffusivity sums its couplings to the others by the heat flux, and we gave that sum's delta function a Gaussian's standard deviation of 1.4 meV, which is four spacings of the lower half of the modes. The modes have Bose–Einstein statistics, and the structure is frozen at every temperature. Anharmonicity, the long free paths of sound waves, any electrons' heat and a film's interfaces are left out.", "known_error": "It usually reads low, and it failed its check on films. For about 55 bulk oxide glasses at room temperature, it gave a median 0.8 of the measured value, and 0.65 to 1.1 for eight in ten. About a quarter of those were measured as diffusivities, which we multiplied by our own heat capacities. For 19 oxide and nitride films the median was 0.8 too, but that range was 0.5 to 1.6, and it predicted the changes between one laboratory's films no better than assuming none. In–Zn and In–Ga–Zn oxides read 0.45 to 0.75, and no oxide of Hf or Zr could be checked. Other temperatures are nearly unchecked, and the cold values can be much lower still, as Si₃N₄'s was at 100 K.", "cautions": ["Some of these results are doubtful; see the notes after them."], "at_300_k_w_per_m_k": 0.992, "along_x_y_and_z_at_300_k_w_per_m_k": [1.03, 0.941, 1.01], "by_temperature_w_per_m_k": {"100 K": 0.464, "150 K": 0.674, "200 K": 0.819, "250 K": 0.92, "300 K": 0.992, "400 K": 1.09, "500 K": 1.15, "600 K": 1.18}, "notes_on_the_results": {"cautions": ["In this cell, some interpolated modes away from Γ are imaginary, and are left out."]}}, "dielectric_response": {"method": "Perturbation theory in r²SCAN+rVV10 by our DFT code, on a shifted 2×2×2 mesh, with the ions' part from the harmonic modes at Γ. One soft mode can dominate that part in a cell.", "known_error": "These weren't themselves checked against measurements. In 356 oxide cells both constants were a median 2% above those of a method in VASP, whose static constant erred by about 25% against measured oxides. That one was 1.6 to 1.8 times too high for five of nine films with much La or Zr, and only 0.4 to 0.6 of the four highest measured constants, those of Nb₂O₅, SrTa₂O₆, LaLuO₃ and a bismuth borate.", "electronic_dielectric_constant": 2.39, "static_dielectric_constant": 6.1, "mean_born_charges_e": {"Mg": 1.98, "O": -1.67, "Si": 3.08}}, "run_times": ["r²SCAN+rVV10 relaxation, perturbation theory with a field and Allen–Feldman sums in our DFT code (102 atoms): 515 s on 16 vCPUs (AMD EPYC)."]}